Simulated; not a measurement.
{"formula": "Hf4InC2Se", "space_group": "P-6m2", "property": "plasma frequency and Fermi velocity", "method": {"name": "r²SCAN", "program": "The DFT code and BoltzTraP2 26.3.1", "known_error": "In our tests on 28 metals, its plasma frequencies missed the measured ones by 13% in the median and were mostly too high, most of all in the magnets Fe and FeSn, at 1.7 and 2.6 times the measured."}, "notes": ["BoltzTraP2 interpolated the bands from 840 irreducible k-points. The sums over the Fermi surface are at 300 K, without spin–orbit coupling. The plasma frequency is Drude's, unscreened. All electrons are taken to have one mean free path λ, which isn't calculated. Correlations that make electrons heavier are left out."], "values": {"plasma_frequency_eV": 3.2, "rms_fermi_velocity_1e5_m_per_s": 6.53, "resistivity_times_mean_free_path_1e-16_ohm_m2": 31.5, "lowest_plasma_frequency_eV": 2.03, "highest_plasma_frequency_eV": 3.65, "resistivity_times_mean_free_path_along_best_axis_1e-16_ohm_m2": 24.3, "resistivity_times_mean_free_path_along_worst_axis_1e-16_ohm_m2": 77.4}, "structure": {"cell": {"a": 3.373, "c": 13.586}, "sites": [["Hf", "2g", 0, 0, 0.3571], ["Hf", "2h", "1/3", "2/3", 0.1806], ["In", "1a", 0, 0, 0], ["C", "2i", "2/3", "1/3", 0.2689], ["Se", "1d", "1/3", "2/3", 0.5]], "relaxed_in": "r²SCAN", "starting_structure": "a calculated one from the Open Quantum Materials Database"}, "ground_state": {"method": "r²SCAN", "program": "dft", "energy_above_hull_meV_per_atom": 4, "magnetic_order": "none"}, "notes_on_the_results": {"notes": ["The plasma frequency is 3.65 eV in the ab plane and 2.03 along c, with a root mean square of 3.20. On their own k-mesh, these sums have 0.15 states per eV and atom at the Fermi level.", "The resistivity times λ is 24.3 × 10⁻¹⁶ Ω m² in the ab plane and 77.4 along c, with a harmonic mean of 31.5."]}, "run_times": {"this_property": ["r²SCAN single point with band energies, 2 runs (8 atoms, 432 k-points): 20 s (bands at 72 k-points) and 27 s (bands at 120 k-points) on 4 vCPUs (AMD EPYC).", "r²SCAN single point with band energies, 5 runs (8 atoms, 432 k-points): from 11 s (bands at 320 k-points) to 27 s (bands at 840 k-points) on 16 vCPUs (AMD EPYC), summing to 85 s.", "BoltzTraP2, band interpolation and Boltzmann transport, 4 runs (8 atoms, 5 bands): from 7 s (72 irreducible k-points) to 10 s (840 irreducible k-points) on 4 vCPUs (AMD EPYC), summing to 31 s.", "Together these used 28 vCPU-minutes."]}}